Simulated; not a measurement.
{"formula": "Ca4Si2O7F2", "space_group": "P2_1/c", "property": "point defect", "of": {"defect": "P on Si's site", "site": ["Si", "4e", 0.3477, 0.6918, 0.8778]}, "method": {"name": "r²SCAN supercell at one k-point, searched from several starting structures in PBEsol, corrected for its size, and set against HSE06's band edges", "program": "VASP 6.6.1, with our DFT code for the band edges and the permittivity, and pydefect 0.10.1 for the correction"}, "notes": ["The remaining notes are on the crystal's structure and ground state.", "The gap in r²SCAN is typically 20 to 30% too narrow, by our tests."], "caution": "Some of these results are doubtful; see the notes after them.", "structure": {"cell": {"a": 7.524, "b": 10.527, "c": 10.88, "beta": 109.5}, "sites": [["Ca", "4e", 0.0296, 0.0847, 0.3159], ["Ca", "4e", 0.1639, 0.6326, 0.586], ["Ca", "4e", 0.3298, 0.1351, 0.9239], ["Ca", "4e", 0.4703, 0.5964, 0.2007], ["Si", "4e", 0.227, 0.194, 0.6326], ["Si", "4e", 0.3477, 0.6918, 0.8778], ["O", "4e", 0.0887, 0.2358, 0.4904], ["O", "4e", 0.2184, 0.0467, 0.67], ["O", "4e", 0.2291, 0.2187, 0.2559], ["O", "4e", 0.2209, 0.7195, 0.2599], ["O", "4e", 0.3024, 0.5447, 0.8374], ["O", "4e", 0.3612, 0.7324, 0.0242], ["O", "4e", 0.4363, 0.2292, 0.6209], ["F", "4e", 0.0748, -0.0005, 0.8968], ["F", "4e", 0.4274, 0.505, 0.6003]], "relaxed_in": "r²SCAN", "starting_structure": "a measured one from the Crystallography Open Database"}, "values": {"host_band_gap_eV": 6.45, "stable_charges": [1, -1], "transition_levels": [{"charges": "+1/-1", "above_valence_band_eV": 4.99, "below_conduction_band_eV": 1.47}], "formation_energy_with_fermi_level_at_valence_band_top_eV": {"+1": -3.44, "-1": 6.53}, "formation_energy_with_fermi_level_in_mid_gap_eV": -0.22, "growth_for_these_energies": {"favours_the_defect": "most", "chemical_potentials_from_elements_at_0_K_eV": {"P": -0.19, "Si": -1.55}, "in_equilibrium_with": ["solid CaF₂ from the Materials Project", "solid Ca₅P₈ from the Materials Project", "solid Ca₂SiO₄ from the Materials Project", "solid Ca₅(PO₄)₃F from the Materials Project"]}}, "ground_state": {"method": "r²SCAN", "program": "our DFT code", "energy_above_hull_meV_per_atom": 0, "magnetic_order": "none"}, "notes_on_the_results": {"notes": ["Charges from +1 to −1 were calculated, in a supercell of 120 atoms whose images lie 11.0 Å apart. There, at one mean-value k-point, away from Γ, VASP relaxed 13 defect structures with PBEsol, and then, with r²SCAN, the best at each charge that the defect held. A relaxation stops, often at its first step in the second functional, once it is predicted to gain under 4 meV more in the first or 8 meV in the second, and that gain is counted. One that runs out of steps may have up to 50 meV left. The size correction (after Kumagai and Oba) uses a static permittivity of 7.8 to 9.0 by axis. Of two sites it is on the one that is lowest at a charge of +1, by 0.04 eV in PBEsol. Its other charges were started only there, and on another site its levels may differ.", "Aligned by the mean electrostatic potential, HSE06's valence-band top lies 0.79 eV below r²SCAN's, and its conduction-band bottom 0.30 eV above r²SCAN's, whose gap is 5.36 eV with the supercell's settings. Unless it is said below, a deep level stays put while those edges move, so its depth changes by that edge's shift.", "The level (+1/−1) takes more than one electron at once (negative U), and there the charge 0 lies 0.17 eV higher with its electron self-trapped (and its self-interaction taken out).", "At a charge of +1, it has 4 O at 1.52 to 1.58 Å, where Si had 4 O at 1.61 to 1.67 Å. At a charge of −1, it has 3 O at 1.60 Å, where Si had 4 O at 1.61 to 1.67 Å (of which 1 O is now 2.92 Å away), and lies 1.0 Å off the site.", "The following capture's numbers are only for information, and aren't settled, since one of its two states is never stable. At a charge of 0 the defect can capture a hole from the valence-band top, which frees 5.16 eV. The atoms then move, by 2.8 amu^½ Å in mass-weighted distance, and give 3.12 eV to phonons, so the emission peaks at 2.04 eV. Of that relaxation, 0.43 eV is the correction for the cell's size, mostly for the ions' polarisation beyond it. The motion and its forces are only those within the cell. By the forces that set off that motion, the phonons' mean energy is 71 meV, and so the Huang–Rhys factor is 44. That makes the band 1.10 eV wide at half its height in the cold, and 1.18 eV at 300 K. The two states' parabolas cross 0.34 eV up, which is the classical barrier to capture without light. Any error in HSE06's gap passes into these energies. This capture is at the level (+1/0), 5.16 eV above the valence-band top and 1.29 eV below the conduction-band bottom. That isn't among the levels above, since the state at a charge of 0 misses being stable by 0.17 eV where it comes nearest. In that state the electron traps itself. 30% of its orbital is on one P, with 60% in all on three O nearby. The P's 4 bonds to O, of 1.52 to 1.58 Å, lengthen by between 0.06 and 0.20 Å. The P moves 0.35 Å relative to those neighbours.", "With the Fermi level at the valence-band top, the formation energy is 1.72 eV at a charge of 0. By these runs that charge is never stable.", "F₂ and O₂ are taken as no richer than at 1000 K and 1 bar, and all else is at 0 K. With the Fermi level less than 3.44 eV above the valence-band top its energy is below zero, so it would form until it had pushed the Fermi level back.", "Only the nearest neighbours are listed, so longer bonds may be left out. HSE06 often makes so wide a gap too narrow, by a few tenths of an eV or, in the widest, by over 2 eV, so levels may lie further from one edge or both than is given, and one just inside the true gap may be missed. The edges' error also passes into the formation energies of charged states, and of those with a shallow or localised carrier."], "on_the_method": {"known_error": "Twenty donors' levels were 0.15 eV from measured ones on average, but the seven deeper than 0.1 eV were 0.4 off and the worst 1.4; formation energies were 0.5 eV off for Schottky and Frenkel pairs, nearly all in halides, and a like calculation of neutral oxygen vacancies was 0.8 eV off."}}, "run_times": {"this_property": ["Our DFT code, r²SCAN single point (60 atoms, 20 k-points): 13 s on 16 vCPUs (AMD EPYC).", "Our DFT code, HSE06 single point with band energies (60 atoms, 6 k-points, bands at 1 k-point): 3.2 min on 32 vCPUs (AMD EPYC).", "Our DFT code, r²SCAN single point with band energies (60 atoms, 24 k-points, bands at 4 k-points): 23 s on 16 vCPUs (AMD EPYC).", "Our DFT code, r²SCAN DFPT Γ-point phonons, permittivity and Born charges with their ground state (60 atoms, 20 k-points, further k-points of its own for the field's response): 6.3 min on 16 vCPUs (AMD EPYC).", "pydefect, finite-size charge corrections, 17 runs: 2 to 3 s each on 4 vCPUs, summing to 42 s.", "Its runs, timed or not, include those on the perfect crystal, and any on an element, but not those behind its hull of competing phases."]}}